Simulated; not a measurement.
{"formula": "Ba4Lu6O13", "space_group": "Iba2", "property": "elastic stiffness", "method": {"name": "r²SCAN, from the stresses under strains of about 1% with the atoms relaxed, at 0 K", "program": "dft", "known_error": "In our tests of r²SCAN on semiconductors and insulators without moments, the bulk modulus was typically 6% from the measured one (167 crystals), and the shear modulus 4%, mostly too high (57)."}, "notes": ["The constants are the independent ones, in Voigt's notation, with x along a and y in the plane of a and b.", "The first three moduli are a polycrystal's, as Hill's means of Reuss's and Voigt's bounds, and they give the sound speeds and the Debye temperature. The hydrostatic bulk modulus is a single crystal's, in the limit of zero pressure. The minimum conductivity is Cahill's estimate of what vibrations alone would carry in the same solid fully disordered, at high temperature, and isn't the crystal's.", "An elastically stable crystal can still have unstable vibrations.", "The remaining notes are on the crystal's structure and ground state.", "The gap in r²SCAN is typically 20 to 30% too narrow, by our tests."], "structure": {"cell": {"a": 12.184, "b": 20.907, "c": 5.982}, "sites": [["Ba", "8c", 0.1202, 0.3337, 0], ["Ba", "8c", 0.1423, 0.1584, 0.0056], ["Lu", "8c", 0.1036, 0.4502, 0.5117], ["Lu", "8c", 0.1233, 0.2419, 0.5012], ["Lu", "8c", 0.129, 0.0351, 0.5758], ["O", "4a", 0, 0, 0.3146], ["O", "8c", 0.0037, 0.2351, 0.7591], ["O", "8c", 0.0671, 0.4507, 0.8644], ["O", "8c", 0.1162, 0.3512, 0.4814], ["O", "8c", 0.1442, 0.1307, 0.5038], ["O", "8c", 0.2267, 0.0315, 0.8869], ["O", "8c", 0.2495, 0.2534, 0.7513]], "relaxed_in": "r²SCAN", "starting_structure": "a calculated one from the Materials Project"}, "values": {"bulk_modulus_GPa": 107, "shear_modulus_GPa": 56.4, "young_modulus_GPa": 144, "poisson_ratio": 0.28, "elastically_stable": true, "elastic_constants_GPa": {"C11": 195, "C12": 71.3, "C13": 59.0, "C22": 180, "C23": 69.1, "C33": 190, "C44": 50.6, "C55": 54.5, "C66": 56.4}, "density_g_per_cm3": 7.88, "hydrostatic_bulk_modulus_GPa": 107, "bulk_modulus_bounds_GPa": [107, 107], "shear_modulus_bounds_GPa": [56.2, 56.7], "universal_anisotropy_index": 0.04, "bulk_over_shear_modulus": 1.9, "young_moduli_along_x_y_z_GPa": [161, 141, 158], "linear_compressibilities_along_x_y_z_per_TPa": [3.02, 3.14, 3.18], "longitudinal_sound_speed_km_per_s": 4.81, "transverse_sound_speed_km_per_s": 2.68, "mean_sound_speed_km_per_s": 2.98, "debye_temperature_K": 348, "minimum_lattice_thermal_conductivity_W_per_m_K": 0.87}, "ground_state": {"method": "r²SCAN", "program": "dft", "energy_above_hull_meV_per_atom": 64, "magnetic_order": "none"}, "notes_on_the_results": {"notes": ["The remaining notes are on the crystal's structure and ground state.", "The crystal's relaxation began in space group P1 with 46 atoms in the primitive cell, and ended within 0.03 Å of the higher symmetry of space group Iba2."]}, "run_times": {"this_property": ["r²SCAN relaxation in a fixed cell for the elastic constants, 9 runs (46 atoms, 36 k-points): from 96 s (5 steps) to 3.6 min (6 steps) on 16 vCPUs, summing to 22 min.", "r²SCAN relaxation in a fixed cell for the elastic constants, 4 runs (46 atoms, 36 k-points): from 5 s (1 step) to 9 s (6 steps) on one H100 GPU, summing to 30 s.", "Together these used 5.9 vCPU-hours and 30 s of an H100."]}}